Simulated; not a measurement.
{"formula": "Sr2PdRhO6", "space_group": "C2/m", "property": "magnetic ground state among collinear orders", "method": {"name": "r²SCAN", "program": "dft", "known_error": "On oxides and halides that come out as metals without a U in our tests, it told rightly whether a magnet has a net moment or is an antiferromagnet in 25 of 44, and gave moments to 32 of 38 that have no magnetic order. Its competing phases and elements may have used any of our builds. Put on one zero, their energies agreed within 0.13 meV per atom in nine of ten, but about one magnetic run in fifty ended in another state."}, "notes": ["The moments are spins alone, and a site's is that within a sphere whose radius is about 0.4 of its atom's shortest bond. That holds only a third to three quarters of a 4d or 5d ion's spin.", "A label such as O1 counts that element's sites, in the structure's order.", "Without a U, r²SCAN can turn an insulating oxide or halide with moments into a metal.", "r²SCAN can give a metal moments that are too large, or that the real one lacks, and can choose the wrong order."], "caution": "Some of these results are doubtful; see the notes after them.", "structure": {"cell": {"a": 10.504, "b": 5.391, "c": 5.056, "beta": 110.18}, "sites": [["Sr", "4i", 0.2285, 0, 0.7101], ["Pd", "2a", 0, 0, 0], ["Rh", "2d", 0, 0.5, 0.5], ["O", "4i", 0.325, 0, 0.2284], ["O", "8j", 0.0721, 0.2469, 0.3043]], "relaxed_in": "r²SCAN", "starting_structure": "a calculated one from the Alexandria database"}, "values": {"magnetic_order": "ferromagnetic", "kind_of_order_is_decided_in_this_method": false, "net_moment_μB_per_formula_unit": 3.0, "magnetisation_T": 0.26, "site_moments_μB": {"Pd": 0.22, "Rh": 1.04, "O1": 0.35, "O2": 0.13}, "spin_polarisation_at_fermi_level_percent": -100, "whole_band_gap_of_the_insulating_spin_eV": 1.3, "list_of_orders": [{"order": "parallel spins", "energy_meV_per_magnetic_atom": 0}, {"order": "spins opposed in none of the Rh–Rh pairs at 5.06 Å, none at 5.39 Å and all at 5.90 Å", "energy_meV_per_magnetic_atom": 1.8}, {"order": "spins opposed in all of the Rh–Rh pairs at 5.06 Å, none at 5.39 Å and all at 5.90 Å", "energy_meV_per_magnetic_atom": 23}, {"order": "spins opposed in half of the Rh–Rh pairs at 5.06 Å, half at 5.39 Å and 1/4 at 5.90 Å", "energy_meV_per_magnetic_atom": 24}]}, "ground_state": {"method": "r²SCAN", "program": "dft", "energy_above_hull_meV_per_atom": 78}, "notes_on_the_results": {"notes": ["By their coarse meshes of k-points, the list's energies can be several meV off.", "The polarisation is averaged over about 0.1 eV, and is negative since it favours the minority spin.", "The magnetic order is undecided, since the lowest states are too close to rank with confidence. One of them has opposed spins and no net moment, and the values are for another.", "This is the lowest state found from 11 collinear starts. The list's distances and energies, per Rh, are from rougher runs with fewer k-points, on the structure relaxed from parallel spins. With the full k-points, and relaxed only where that promised a gain, the best other state lies 1.3 meV per Rh higher. The list leaves out further states, from +24 up.", "It is a half-metal, with its gap in the majority spin.", "The ground state leaves out spin–orbit coupling, which is strong on Rh, and can change or remove the moments, and with them the order and any gap."]}}